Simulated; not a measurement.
{"formula": "GaAsO3", "space_group": "Cm", "property": "electric field gradients and quadrupole couplings", "method": {"name": "r²SCAN", "program": "dft", "known_error": "In our tests on 74 crystals, 83 quadrupole couplings of various elements lay typically 10% from the measured ones, and within 25% four times in five, though small ones can be far off."}, "notes": ["The gradients are for atoms at rest. Vzz is the tensor's principal value of largest size. A coupling is the size of eQVzz/h, for the isotope's tabulated quadrupole moment Q (Stone, IAEA, INDC(NDS)-0833, 2021). A site's number counts its element's sites in the structure's order.", "The remaining notes are on the crystal's structure and ground state.", "The gap in r²SCAN is typically 20 to 30% too narrow, by our tests."], "caution": "The crystal's structure or ground state is in some doubt; see the notes after the results.", "structure": {"cell": {"a": 5.861, "b": 5.495, "c": 3.886, "beta": 94.33}, "sites": [["Ga", "2a", 0, 0, 0], ["As", "2a", 0.3795, 0, 0.6306], ["O", "2a", 0.0774, 0, 0.4819], ["O", "4b", 0.3059, 0.2284, 0.9389]], "relaxed_in": "r²SCAN", "starting_structure": "a calculated one from the Alexandria database"}, "values": {"sites": {"Ga": {"Vzz_1e21_V_per_m2": 6.65, "asymmetry": 0.07, "isotope": "69Ga", "quadrupole_coupling_size_MHz": 27.5, "highest_NQR_line_MHz": 13.8}, "As": {"Vzz_1e21_V_per_m2": -28.6, "asymmetry": 0.07, "Vzz_axis": "at 52° to its shortest bond (to O)", "isotope": "75As", "quadrupole_coupling_size_MHz": 215, "highest_NQR_line_MHz": 108}, "O1": {"Vzz_1e21_V_per_m2": -10.8, "asymmetry": 0.44, "isotope": "17O", "quadrupole_coupling_size_MHz": 6.69, "highest_NQR_line_MHz": 1.94}, "O2": {"Vzz_1e21_V_per_m2": -9.98, "asymmetry": 0.63, "isotope": "17O", "quadrupole_coupling_size_MHz": 6.18, "highest_NQR_line_MHz": 1.74}}}, "ground_state": {"method": "r²SCAN", "program": "dft", "energy_above_hull_meV_per_atom": 86, "magnetic_order": "none"}, "notes_on_the_results": {"notes": ["By Löwdin's projections, As's p orbital along the axis of Vzz holds 0.95 electrons, and the two across it 0.56 each on average. These counts move charge from anions to cations, so they compare only between sites with like neighbours, and to about 0.03 electron. In our tests such counts followed large changes of a gradient, but not always those of about 10%.", "The remaining notes are on the crystal's structure and ground state.", "The crystal's relaxation moved far from the starting structure."]}, "run_times": {"this_property": ["r²SCAN single point with electric field gradients (5 atoms, 600 k-points): 12 s on 4 vCPUs (AMD EPYC).", "r²SCAN single point (5 atoms, 600 k-points): 15 s on 4 vCPUs (AMD EPYC).", "Together these used 1.8 vCPU-minutes."]}}